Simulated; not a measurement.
{"formula": "Ti3RuO8", "space_group": "Immm", "property": "barrier to an atom's migration", "of": {"atom": "O", "mechanism": "vacancy", "path": "the easiest"}, "method": {"name": "r²SCAN in a supercell, on paths from nudged elastic bands in the learned potential PET-OMat", "program": "The DFT code, with UPET 0.3.1 and ASE 3.30 for the paths"}, "notes": ["The barrier is the least energy, above the lowest form of one isolated vacancy, at which the hops that were found join into an endless path. The energy to make the vacancy, its binding to other defects, and zero-point motion are left out.", "The supercell has 48 atoms and repeats every 8.8 Å, with the crystal's lattice held. The vacancy is neutral, since the crystal comes out as a metal. If the real one has a gap, its vacancy may be charged, and have another barrier.", "The limiting hop is that of DFT's path, and needn't be the one that sets the potential's own barrier.", "An element's sites are numbered in the order in which the structure lists them.", "Fixed settings of the search for hops, unless a run says otherwise: BFGS relaxes the defect's forms to 0.015 eV/Å or for 150 steps, whichever comes first. A band starts with 5 to 9 images between its ends, and has springs of 1 eV/Å² and the improved tangent. FIRE moves it to 0.3 eV/Å or for 25 steps, and then, with its top image climbing and looser limits for the others, to 0.04 eV/Å or for 80 steps. A band that passes a resting place is split there. A top image that hasn't settled is then moved on its own, by BFGS. A hop is given up if its ends relax to other places, if over 0.12 eV/Å is left on its top image, or if an atom jumps over 2.2 Å between images. In a larger cell BFGS relaxes each form and saddle to 0.01 eV/Å or for 110 steps, with a saddle kept from moving along its band. Any band still running 120 minutes into the search is stopped, and so is any relaxation at 180 minutes.", "Fixed settings of DFT's correction of a hop: it takes up to 10 quasi-Newton steps, which start from the potential's force constants and move no atom over 0.2 Å. They end once the next is predicted to change the energy by under 0.02 eV, or 0.06 after the last that is allowed, and that change is added. A saddle whose first forces reach 0.15 eV/Å (rms) is also tested by a step off it, if any step is left.", "The remaining notes are on the crystal's structure and ground state.", "Without a U, r²SCAN can turn an insulating oxide or halide with moments into a metal.", "r²SCAN can give a metal moments that are too large, or that the real one lacks, and can choose the wrong order."], "caution": "Some of these results are doubtful; see the notes after them.", "structure": {"cell": {"a": 5.95, "b": 6.478, "c": 6.536}, "sites": [["Ti", "2a", 0, 0, 0], ["Ti", "4f", 0.2461, 0.5, 0], ["Ru", "2b", 0, 0.5, 0.5], ["O", "4g", 0, 0.3064, 0], ["O", "4h", 0, 0.1983, 0.5], ["O", "8m", 0.2426, 0, 0.1994]], "relaxed_in": "r²SCAN", "starting_structure": "an ordered model of a disordered alloy, made by putting other elements into a structure from the Materials Project or the Crystallography Open Database and relaxing it with the learned potential PET-OMat"}, "values": {"barrier_eV": 1.06, "path_crosses_the_crystal": "along b", "hops_calculated_in_DFT": [{"between": "O1 and O3", "length_Å": 2.78, "saddle_above_the_lowest_form_eV": 0.9}, {"between": "O1 and O1", "length_Å": 2.51, "direction": "along b", "saddle_above_the_lowest_form_eV": 1.06}, {"between": "O1 and O3", "length_Å": 2.79, "saddle_above_the_lowest_form_eV": 1.21}], "energy_above_the_lowest_form_eV": {"O1": 0.0, "O3": 0.2}, "neighbours_of_the_moving_atom": {"at_the_limiting_saddle": "2 Ti at 1.75 Å and 4 O at 2.49 to 2.54 Å", "nearest_other_atom_there": "Ru at 3.23 Å", "nearest_Ti_there_had_they_not_moved": "1.46 Å", "nearest_Ti_when_it_is_on_its_lattice_site": "3 at 1.93 to 1.98 Å"}, "by_the_learned_potential_alone": {"barrier_without_size_correction_eV": 1.13, "energies_along_the_limiting_hop_without_size_correction_eV": [0.0, 0.35, 0.92, 1.21, 0.89, 0.33, 0.01], "limiting_hop_bows_by_Å": 0.0}}, "ground_state": {"method": "r²SCAN", "program": "dft", "energy_above_hull_meV_per_atom": 46, "magnetic_order": "antiferromagnetic"}, "notes_on_the_results": {"notes": ["The potential's own values come from structures that the learned potential PET-OMat relaxed and DFT didn't. The potential was trained on PBE.", "In PET-OMat the perfect supercell is slightly unstable: relaxed from small random shifts, its atoms end up to 0.13 Å from their sites, and its energy falls by 0.7 meV per atom, or 0.03 eV in all. The hops are those of the distorted supercell, with one of each kind standing for the rest.", "As the potential relaxes it in this supercell, without DFT, the vacancy is lowest at O1. It is 0.31 eV higher at O3 and 0.54 eV higher at O2.", "The barrier isn't corrected for the strain between the defect and its periodic copies, which is often worth 0.1 eV. The potential's correction, from a cell of 288 atoms (15.0 Å), wasn't applied, since its energies, on structures that it relaxed and DFT didn't, shift there against each other by up to 0.72 eV, which is more than strain would explain, so the cell's size may matter more than usual.", "The supercell's net moment is 1.4 μB with the vacancy at rest, and 1.7 at the saddle. Each was started from one pattern of spins, and other states of the spins or orbitals, which weren't searched, could shift the barrier.", "On the potential's vacancy and saddle, r²SCAN found forces of 0.29 eV/Å (rms). Relaxing them in r²SCAN moved atoms by up to 0.06 Å. That took 1 step for the vacancy and 1 step for the saddle.", "Joining hops into one network in all three directions takes 1.20 eV with a size correction, by a calculation that rests partly on structures which only the potential relaxed.", "To the potential this lattice is squeezed, with a mean pressure of 5.7 GPa, which can shift its own values. PET-OMat takes no spins as input, and learned mostly from parallel ones.", "In the supercell the potential has 1.13 eV for the saddle that limits its own easiest path, and on the same structures, with no atom moved, a second potential, MACE-MPA-0, has 1.02 eV.", "The search follows a limited number of forms and hops, and can miss a lower path. Of 18 candidate hops, 8 were followed to a saddle.", "The remaining notes are on the crystal's structure and ground state.", "The ground state leaves out spin–orbit coupling, which is strong on Ru, and can change or remove the moments, and with them the order and any gap."]}, "run_times": {"this_property": ["The learned potential PET-OMat, relaxations and nudged elastic bands for a vacancy's hops (47 atoms, at least 8 paths, minima and saddles relaxed again with 287 atoms): 14 min on 16 vCPUs (AMD EPYC).", "The learned potential PET-OMat, finite-difference Hessian to precondition DFT's steps, 5 runs (47 atoms): 23 to 29 s each on 4 vCPUs, summing to 2.2 min.", "r²SCAN single point, 24 runs (47 atoms, 5×5×5 k-mesh, spin-polarised): 2.0 to 7.8 min each on 16 vCPUs (AMD EPYC), summing to 1.8 h.", "Together these used 33 vCPU-hours."]}}